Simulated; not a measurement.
{"material": "amorphous SiO₂/largely crystalline HfO₂ with an oxide layer of 50% Ba and 50% Tl, at 10.9×10¹⁴ cations/cm²", "family": "thinner and thicker dipole layers between amorphous silica and largely crystalline hafnia", "design": {"dopant": "Tl", "codopant": "Ba", "share": 50, "cations": 12}, "added_cations_1e14_per_cm2": {"Ba": 5.44, "Tl": 5.44}, "method": "Learned potentials made this structure. NEP89 quenched the two films, and PET-MAD relaxed them, and then, with every mass set to 25 u, melted the middle of the stack at 5000 K, held it at 3200 K for 4.5 ps, cooled it to 1400 K in 9 ps and then to 100 K, and relaxed it. r²SCAN at 500 eV (PAW, Γ point, dipole correction) then relaxed it for up to 12 steps, towards 0.12 eV/Å. Atoms tagged 0 stayed where the potentials put them, and those tagged 2 moved as one body. The undoped stacks' and crystalline oxides' values were calculated beforehand in the DFT code, with the same PAW files. A threshold shift is the vacuum step of a blank, which is the same stack with a layer of HfO₂, less this stack's. The blank's layer has as many cations as this one. What HSE06 adds to the blank is taken from a blank with eight. No cell was tested for whether bonds still join the silica to the hafnia.", "check_against_measurements": "At this dose the method failed its check. With La, Al and Y, mean shifts from the blank were 0.37 V off, where predicting no shift gives 0.29, though the three came out in the measured order. From the stack with no layer, which wasn't the check's zero, they were 0.20 V off. The measured values were interpolated or scaled from other doses, and the other elements and quantities are unchecked at this one. No measured shift was compared for Ba. No measured shift was compared for Tl.", "limits": "There is no silicon channel, gate metal or fixed charge, and the layer was put at the interface by hand. The potentials have no explicit long-range electrostatics. PET-MAD's energies favour large dipoles more than r²SCAN's do, so it probably exaggerates differences between layers. The slab's free faces can set its gap. The melt's height is fixed by an assumed volume for each oxide, which the added thickness mostly repeats.", "note": "This is one small glass. Its step scatters from glass to glass by 0.6 to 1.2 V, depending on the layer, so only the mean of many is a prediction. A state's shares are as the DFT code divides it among the atoms, and another division would give other shares.", "zero_of_the_shifts": "The blank only adds HfO₂ to HfO₂, which should shift nothing, yet its vacuum step lies 0.41 ± 0.05 V from that of the stack with no layer, for an unknown cause. So the zero of these shifts is unsure by about that much, and those from the blank were mostly more negative than the measured ones.", "threshold_shift_of_all_cells_V": {"mean": -1.543, "standard_error": 0.081, "cells": 124, "mean_from_the_stack_with_no_layer": -1.138}, "r2SCAN": {"vacuum_step_hafnia_less_silica_eV": 0.026, "slab_gap_eV": 3.464, "highest_filled_state_shares": {"Si": 0.0, "O": 0.63, "Hf": 0.02, "Ba": 0.02, "Tl": 0.33}, "lowest_empty_state_shares": {"Si": 0.03, "O": 0.32, "Hf": 0.03, "Ba": 0.07, "Tl": 0.55}, "threshold_shift_V": -1.341, "largest_force_left_eV_per_angstrom": 0.123, "dopants": {"Ba": {"effective_coordination_number": 5.42, "oxygen_bond_angstrom": 2.696, "share_of_its_oxygens_on_Si": 0.27, "share_of_its_oxygens_on_Hf": 0.69}, "Tl": {"effective_coordination_number": 3.0, "oxygen_bond_angstrom": 2.568, "share_of_its_oxygens_on_Si": 0.21, "share_of_its_oxygens_on_Hf": 0.74}}, "Si_O_Si_bridges": 45, "oxygens_on_one_Si": 6, "O_O_bonds": 0}, "structure_from_the_learned_potentials": {"cell_angstrom": [10.5, 10.5, 31.0], "elements": "Si Si Si Si O Si O O O O O O O O Si O Si O O O O Si Si O Si O Si Si O Si O Si O O Si O O Si Si O Si O O O Si O Si O O O O O O O O Si O O O Si O O O O O O Si O O O Si O O O O Hf Hf Hf O O Hf O Hf O Hf O O Hf O O Hf Hf O O Hf Hf O O Hf Hf O O O O Hf O O Hf O Hf O O Hf O O O O O O O Hf O O O O Hf Hf O O O O O Hf Hf O O O O O O O O Hf Hf Ba Tl O Ba Tl Tl O O Ba O Tl Ba O Tl Tl Ba O O O O Ba", "tags": "101101010100101010011001100100000010100100011100110111110010110101011110122222222111122111122121111111221112212121212212111211212211122212122222111111111111111111111", "positions_angstrom": [[5.202, 9.862, 11.994], [0.029, 0.477, 6.349], [3.962, 1.941, 11.724], [1.345, 1.17, 10.033], [0.359, 4.674, 5.71], [9.201, 2.6, 11.218], [9.82, 3.483, 7.732], [8.296, 1.319, 11.63], [0.684, 6.24, 7.92], [6.817, 9.603, 11.961], [0.181, 1.954, 5.698], [3.672, 9.9, 8.001], [0.114, 7.476, 10.122], [10.15, 7.222, 5.721], [4.393, 3.915, 9.628], [7.643, 7.976, 5.799], [10.346, 6.11, 9.265], [6.54, 6.491, 7.597], [8.519, 3.264, 5.429], [4.734, 10.094, 10.432], [9.285, 7.123, 13.207], [5.299, 6.483, 8.609], [2.772, 0.63, 7.4], [3.588, 2.958, 12.905], [8.247, 10.222, 11.501], [7.267, 3.893, 7.651], [9.726, 9.904, 8.87], [1.784, 4.928, 11.092], [4.418, 3.445, 8.1], [9.18, 8.419, 6.226], [9.658, 9.838, 5.55], [4.358, 3.107, 6.53], [4.987, 6.878, 5.518], [2.139, 1.494, 8.628], [2.322, 3.562, 13.75], [1.559, 10.446, 6.558], [4.404, 8.831, 12.883], [0.732, 6.16, 6.29], [6.57, 6.749, 6.009], [5.097, 7.915, 9.293], [3.713, 6.039, 6.181], [9.44, 8.628, 7.844], [3.912, 6.239, 7.785], [4.872, 2.708, 10.602], [3.996, 9.117, 9.4], [2.287, 6.449, 11.31], [8.556, 4.02, 8.606], [9.779, 0.637, 7.794], [4.857, 0.871, 12.542], [2.825, 4.559, 14.879], [2.232, 6.563, 5.788], [0.169, 2.139, 10.596], [5.365, 5.266, 9.729], [9.354, 9.672, 12.508], [8.33, 3.249, 9.975], [10.154, 8.466, 13.292], [7.074, 5.351, 5.358], [8.817, 5.601, 8.929], [9.162, 3.655, 12.396], [9.993, 3.36, 6.121], [0.418, 4.935, 10.224], [2.553, 1.226, 11.167], [3.708, 4.437, 5.833], [0.584, 10.219, 9.771], [3.584, 1.677, 6.441], [1.492, 4.324, 12.54], [7.146, 3.866, 6.027], [2.899, 4.204, 10.172], [2.598, 8.607, 10.032], [8.512, 9.843, 9.93], [1.515, 7.832, 10.94], [5.812, 2.971, 5.796], [0.847, 5.649, 21.984], [0.747, 6.676, 25.589], [7.75, 6.676, 25.582], [4.25, 0.057, 24.111], [5.999, 2.722, 25.212], [7.749, 0.059, 24.113], [5.999, 4.192, 23.819], [9.501, 6.72, 23.626], [9.498, 2.721, 25.218], [2.468, 5.899, 19.918], [6.446, 7.533, 18.215], [3.755, 4.725, 18.102], [2.393, 9.618, 17.893], [6.0, 6.72, 23.626], [9.5, 4.192, 23.828], [4.044, 4.353, 20.077], [7.735, 6.046, 21.826], [0.381, 4.094, 18.134], [7.876, 9.902, 19.856], [7.75, 5.307, 24.109], [7.745, 3.869, 25.639], [9.893, 6.014, 19.815], [0.75, 5.309, 24.114], [3.552, 6.786, 18.258], [4.33, 5.408, 21.915], [5.996, 0.38, 19.827], [0.841, 4.541, 19.963], [4.427, 9.528, 20.288], [6.362, 8.375, 20.282], [10.169, 3.327, 20.941], [2.496, 1.472, 23.629], [2.498, 9.445, 23.828], [9.133, 1.844, 21.565], [4.242, 8.1, 21.796], [0.486, 9.87, 17.884], [0.747, 0.059, 24.115], [6.001, 1.469, 23.629], [5.861, 6.805, 21.52], [2.495, 6.723, 23.631], [2.751, 8.306, 19.718], [4.249, 5.308, 24.11], [7.558, 2.9, 21.741], [4.251, 6.674, 25.584], [4.368, 0.362, 21.93], [9.498, 9.444, 23.823], [4.25, 3.867, 25.637], [3.142, 0.372, 19.326], [6.0, 9.441, 23.822], [5.989, 1.578, 21.474], [9.103, 8.531, 20.405], [7.674, 0.234, 21.941], [0.749, 1.426, 25.589], [7.661, 9.162, 17.959], [9.685, 7.022, 21.514], [2.499, 2.721, 25.215], [3.044, 0.223, 16.406], [7.748, 9.118, 25.639], [0.746, 9.119, 25.64], [0.799, 8.262, 21.842], [5.412, 6.139, 19.588], [2.364, 7.19, 21.552], [2.498, 7.971, 25.216], [4.25, 9.116, 25.638], [0.749, 3.869, 25.642], [2.446, 3.203, 20.205], [7.749, 1.426, 25.588], [5.464, 3.035, 20.212], [4.248, 1.425, 25.584], [2.499, 4.194, 23.826], [9.498, 1.472, 23.632], [6.0, 7.97, 25.212], [9.498, 7.97, 25.212], [10.085, 7.388, 17.592], [9.821, 3.989, 14.659], [2.275, 7.633, 17.054], [7.971, 4.206, 19.322], [5.49, 0.568, 17.16], [6.241, 4.694, 16.044], [8.86, 1.135, 19.708], [6.259, 6.079, 14.087], [7.547, 5.669, 12.018], [5.111, 6.78, 16.851], [7.261, 8.056, 14.746], [3.785, 6.87, 14.509], [1.386, 2.414, 14.385], [1.688, 1.062, 21.017], [9.427, 0.496, 16.648], [2.302, 2.904, 17.062], [7.76, 6.215, 17.643], [4.651, 8.785, 18.272], [1.093, 8.48, 12.355], [0.141, 8.964, 14.726], [2.222, 10.465, 14.034]]}, "structure_after_r2SCAN": {"cell_angstrom": [10.5, 10.5, 31.0], "elements": "Si Si Si Si O Si O O O O O O O O Si O Si O O O O Si Si O Si O Si Si O Si O Si O O Si O O Si Si O Si O O O Si O Si O O O O O O O O Si O O O Si O O O O O O Si O O O Si O O O O Hf Hf Hf O O Hf O Hf O Hf O O Hf O O Hf Hf O O Hf Hf O O Hf Hf O O O O Hf O O Hf O Hf O O Hf O O O O O O O Hf O O O O Hf Hf O O O O O Hf Hf O O O O O O O O Hf Hf Ba Tl O Ba Tl Tl O O Ba O Tl Ba O Tl Tl Ba O O O O Ba", "tags": "101101010100101010011001100100000010100100011100110111110010110101011110122222222111122111122121111111221112212121212212111211212211122212122222111111111111111111111", "positions_angstrom": [[5.212, 9.88, 11.952], [0.029, 0.477, 6.349], [3.988, 1.942, 11.709], [1.359, 1.165, 10.041], [0.359, 4.674, 5.71], [9.228, 2.602, 11.229], [9.82, 3.483, 7.732], [8.391, 1.284, 11.668], [0.684, 6.24, 7.92], [6.824, 9.629, 11.932], [0.181, 1.954, 5.698], [3.672, 9.9, 8.001], [0.146, 7.48, 10.09], [10.15, 7.222, 5.721], [4.403, 3.906, 9.626], [7.643, 7.976, 5.799], [10.352, 6.105, 9.269], [6.54, 6.491, 7.597], [8.519, 3.264, 5.429], [4.756, 10.127, 10.387], [9.55, 6.925, 12.968], [5.299, 6.483, 8.609], [2.772, 0.63, 7.4], [3.685, 3.038, 12.833], [8.283, 10.194, 11.512], [7.267, 3.893, 7.651], [9.726, 9.904, 8.87], [1.787, 4.905, 11.068], [4.418, 3.445, 8.1], [9.18, 8.419, 6.226], [9.658, 9.838, 5.55], [4.358, 3.107, 6.53], [4.987, 6.878, 5.518], [2.139, 1.494, 8.628], [2.411, 3.588, 13.71], [1.559, 10.446, 6.558], [4.398, 8.811, 12.762], [0.732, 6.16, 6.29], [6.57, 6.749, 6.009], [5.137, 7.929, 9.268], [3.713, 6.039, 6.181], [9.44, 8.628, 7.844], [3.912, 6.239, 7.785], [4.894, 2.682, 10.559], [4.028, 9.121, 9.385], [2.29, 6.424, 11.29], [8.556, 4.02, 8.606], [9.779, 0.637, 7.794], [4.879, 0.875, 12.527], [2.912, 4.686, 14.74], [2.232, 6.563, 5.788], [0.188, 2.14, 10.584], [5.372, 5.263, 9.719], [9.346, 9.522, 12.489], [8.347, 3.216, 9.96], [10.268, 8.333, 13.183], [7.074, 5.351, 5.358], [8.817, 5.601, 8.929], [9.182, 3.676, 12.378], [9.993, 3.36, 6.121], [0.422, 4.918, 10.2], [2.568, 1.232, 11.171], [3.708, 4.437, 5.833], [0.596, 10.216, 9.753], [3.584, 1.677, 6.441], [1.502, 4.248, 12.488], [7.146, 3.866, 6.027], [2.905, 4.202, 10.135], [2.636, 8.563, 9.959], [8.518, 9.84, 9.926], [1.562, 7.821, 10.893], [5.812, 2.971, 5.796], [1.446, 6.053, 21.685], [1.359, 7.089, 25.298], [8.362, 7.088, 25.291], [4.862, 0.47, 23.82], [6.611, 3.134, 24.921], [8.361, 0.472, 23.822], [6.611, 4.605, 23.528], [10.114, 7.133, 23.335], [10.11, 3.134, 24.927], [3.049, 6.3, 19.638], [6.996, 7.923, 17.968], [4.297, 5.137, 17.804], [3.072, 10.061, 17.593], [6.612, 7.132, 23.335], [10.112, 4.605, 23.536], [4.652, 4.784, 19.795], [8.339, 6.457, 21.498], [0.905, 4.104, 17.987], [8.448, 10.284, 19.596], [8.362, 5.719, 23.818], [8.357, 4.282, 25.348], [10.544, 6.382, 19.474], [1.362, 5.721, 23.823], [4.088, 7.22, 18.011], [4.928, 5.82, 21.63], [6.61, 0.809, 19.554], [1.437, 4.878, 19.693], [5.034, 9.965, 20.009], [6.951, 8.79, 20.034], [10.809, 3.726, 20.78], [3.108, 1.885, 23.338], [3.11, 9.858, 23.537], [9.772, 2.214, 21.29], [4.831, 8.519, 21.503], [1.24, 10.598, 17.252], [1.359, 0.472, 23.823], [6.613, 1.882, 23.338], [6.441, 7.225, 21.253], [3.108, 7.136, 23.34], [3.323, 8.745, 19.437], [4.861, 5.72, 23.819], [8.196, 3.273, 21.407], [4.863, 7.086, 25.293], [4.952, 0.795, 21.631], [10.11, 9.856, 23.532], [4.862, 4.279, 25.346], [3.761, 0.818, 19.025], [6.612, 9.854, 23.531], [6.592, 2.005, 21.184], [9.691, 8.877, 20.04], [8.289, 0.627, 21.65], [1.361, 1.839, 25.298], [8.2, 9.558, 17.718], [10.287, 7.384, 21.19], [3.111, 3.134, 24.923], [3.866, 0.482, 16.063], [8.36, 9.53, 25.348], [1.358, 9.532, 25.349], [1.372, 8.656, 21.529], [6.005, 6.535, 19.318], [2.948, 7.604, 21.268], [3.11, 8.384, 24.925], [4.862, 9.529, 25.347], [1.361, 4.282, 25.351], [3.084, 3.606, 19.979], [8.361, 1.839, 25.297], [6.063, 3.469, 19.939], [4.86, 1.837, 25.292], [3.111, 4.606, 23.534], [10.111, 1.885, 23.341], [6.612, 8.382, 24.921], [10.11, 8.383, 24.921], [10.533, 8.095, 17.3], [10.042, 4.574, 14.524], [2.818, 8.063, 16.778], [8.558, 4.672, 19.097], [6.268, 0.778, 16.519], [6.638, 4.962, 15.977], [9.569, 1.457, 19.429], [6.422, 6.159, 13.946], [7.608, 5.652, 11.902], [5.646, 7.153, 16.598], [7.366, 8.18, 14.628], [3.979, 6.929, 14.422], [1.582, 2.434, 14.435], [2.365, 1.483, 20.804], [10.066, 1.76, 16.97], [2.968, 3.08, 16.944], [8.315, 6.637, 17.347], [5.234, 9.167, 18.007], [1.184, 8.56, 12.262], [0.226, 8.734, 14.652], [2.183, 10.478, 14.191]]}, "run_times": ["melt and quench of 2 cells with the learned potential PET-MAD, 64 runs (165 atoms): 3,746 to 5,618 s each on 4 vCPUs (AMD EPYC).", "r²SCAN relaxation, 124 runs (165 atoms): 135 to 843 s each on 16 vCPUs (AMD EPYC, Intel Xeon).", "HSE06 single point, 4 runs (165 atoms): 507 to 550 s each on 16 vCPUs (AMD EPYC)."]}